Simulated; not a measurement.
{"formula": "Y3Co2Ni", "space_group": "P4/mmm", "property": "relaxed structure and formation energy", "method": {"name": "r²SCAN", "program": "dft", "known_error": "On magnetic metals in our tests, it missed measured formation enthalpies by 0.08 eV per atom and volumes by 2% on average. Its competing phases and elements may have used any of our builds. Put on one zero, their energies agreed within 0.13 meV per atom in nine of ten, but about one magnetic run in fifty ended in another state."}, "notes": ["A learned potential took the relaxation's first steps, and DFT finished it. No distortion of lower symmetry was looked for, except any that an order of spins or orbitals brings, so the crystal may be unstable against one.", "The hull is built from a list of measured and predicted phases of these elements, in the same method. Most of those were relaxed by a learned potential and then loosely by DFT, which in a few left the potential's cell as it was.", "In our tests the cohesive energies of 22 transition metals missed by 0.4 eV per atom on average, and a compound carries its elements' errors in proportion.", "The states at the Fermi level are averaged over about 0.1 eV.", "A label such as Y1 counts that element's sites, in the structure's order.", "The formation energy is relative to hcp Y (ferromagnetic in r²SCAN, unlike the real metal; the moments lower that metal by about 40 meV per Y atom), ferromagnetic fcc Co (lower in r²SCAN than its usual form) and ferromagnetic fcc Ni.", "Our list of phases has no other structure of this formula, so none was compared.", "r²SCAN puts the magnetic metals Cr, Fe and Co too low in energy beside many of their compounds, so one that has been made can seem unstable, most of all where that element is among its competing phases. In our tests, the formation energies of CoSb, Co₂P, Zr₂Co, HfCo₂, FeGe, FeSi and Cr₃Si lay about 0.1 to 0.2 eV per atom above measured ones, but those of Pt's alloys with Cr or Fe (CrPt₃, FePt, FePt₃ and Fe₃Pt) lay about as far below.", "r²SCAN can give a metal moments that are too large, or that the real one lacks, and can choose the wrong order."], "values": {"formation_energy_eV_per_atom": -0.177, "energy_above_hull_meV_per_atom": 25, "cohesive_energy_eV_per_atom": 4.59, "band_gap_eV": 0.0, "states_at_fermi_level_per_eV_per_atom": 0.42, "unenhanced_sommerfeld_coefficient_mJ_per_K2_per_mol_of_atoms": 0.99, "density_g_per_cm3": 6.35, "volume_Å3_per_atom": 19.33, "magnetic_order": "ferromagnetic", "kind_of_order_is_decided_in_this_method": true, "net_moment_μB_per_formula_unit": 1.15, "dimensions_of_bonding": 3, "is_polar": false, "nearest_neighbours_Å": {"Y–Co": 2.9, "Y–Ni": 2.93}, "neighbours": {"Y1": "8 Co at 2.95 Å and 6 Y (2 at 3.36 and 4 at 3.39 Å)", "Y2": "4 Co at 2.90 Å, 4 Ni at 2.93 Å and 6 Y (1 at 3.36, 1 at 3.37 and 4 at 3.39 Å)", "Co": "8 Y (4 at 2.90 and 4 at 2.95 Å), 1 Ni at 3.32 Å and 5 Co (4 at 3.39 and 1 at 3.45 Å)", "Ni": "8 Y at 2.93 Å and 2 Co at 3.32 Å"}, "shortest_distances_of_other_pairs_Å": {"Ni–Ni": 3.39}, "lowest_mixture_of_other_formulas": [{"formula": "YCo", "space_group": "R-3m", "share_of_atoms": 0.667, "formation_energy_eV_per_atom": -0.116, "structure_is_from": "the Materials Project"}, {"formula": "YNi", "space_group": "Pnma", "share_of_atoms": 0.333, "formation_energy_eV_per_atom": -0.374, "structure_is_from": "the Materials Project"}], "energy_above_that_mixture_meV_per_atom": 25}, "structure": {"cell": {"a": 3.389, "c": 10.1}, "sites": [["Y", "1a", 0, 0, 0], ["Y", "2g", 0, 0, 0.3331], ["Co", "2h", 0.5, 0.5, 0.1709], ["Ni", "1d", 0.5, 0.5, 0.5]], "relaxed_in": "r²SCAN", "before_relaxation": {"source": "a calculated one from the Alexandria database", "space_group": "P4/mmm", "cell": {"a": 3.364, "c": 10.154}, "sites": [["Y", "1a", 0, 0, 0], ["Y", "2g", 0, 0, 0.3304], ["Co", "2h", 0.5, 0.5, 0.1685], ["Ni", "1d", 0.5, 0.5, 0.5]]}}, "run_times": {"relaxation_and_ground_state": ["The learned potential PET-OMat, first guess at the structure, which DFT may not use (6 atoms): 9 s on 4 vCPUs (Intel Xeon).", "r²SCAN single point, 13 runs: from 7 s (6 atoms, 100 k-points, spin-polarised) to 34 s (12 atoms, 200 k-points, spin-polarised, light settings) on 4 vCPUs, summing to 4.3 min.", "r²SCAN single point, 7 runs (spin-polarised): from 10 s (12 atoms, 200 k-points, light settings) to 35 s (24 atoms, 96 k-points, light settings) on 16 vCPUs, summing to 2.1 min.", "r²SCAN relaxation, 6 runs (spin-polarised): from 13 s (6 atoms, 324 k-points, 6 steps) to 43 s (12 atoms, 384 k-points, 4 steps) on 16 vCPUs, summing to 2.3 min.", "r²SCAN single point with band energies (6 atoms, 726 k-points, bands at 196 k-points, spin-polarised): 21 s on 16 vCPUs (Intel Xeon).", "Together these used 94 vCPU-minutes."]}}